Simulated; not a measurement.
{"formula": "C12H16N3O2", "space_group": "C2/c", "property": "electric field gradients and quadrupole couplings", "method": {"name": "r²SCAN+rVV10", "program": "dft", "known_error": "In our tests on 74 crystals, none a known magnet or with a U, 83 quadrupole couplings lay typically 10% from the measured ones, but small ones can be far off, and in four salts with nearly degenerate d orbitals Fe's Mössbauer splittings were mostly 1.6 to 3 times too large."}, "notes": ["The gradients are for atoms at rest. Vzz is the tensor's principal value of largest size. A coupling is the size of eQVzz/h, for the isotope's tabulated quadrupole moment Q (Stone, IAEA, INDC(NDS)-0833, 2021). A site's number counts its element's sites in the structure's order.", "The gradients are those of the magnetic state, whose order, uneven filling of the orbitals or slight distortion can give a site a gradient or an asymmetry that the structure's symmetry forbids. Where it makes a site's atoms differ, the largest is given. An NQR line leaves out the hyperfine field of that order, which would split it.", "Our tests had no ²H, and no ¹⁴N in a molecule. Where water or a CH₃, NH₃ or NH₄ group turns, a measured coupling is an average, and can be far smaller.", "The remaining notes are on the crystal's structure and ground state.", "r²SCAN+rVV10 can choose the wrong magnetic order, or give one to a crystal that really has none."], "caution": "Some of these results are doubtful; see the notes after them.", "values": {"sites": {"C1": {"Vzz_1e21_V_per_m2": 1.15, "asymmetry": 0.61}, "C2": {"Vzz_1e21_V_per_m2": 2.42, "asymmetry": 0.98}, "C3": {"Vzz_1e21_V_per_m2": 3.03, "asymmetry": 0.55}, "C4": {"Vzz_1e21_V_per_m2": 3.22, "asymmetry": 0.27}, "C5": {"Vzz_1e21_V_per_m2": 3.12, "asymmetry": 0.27}, "C6": {"Vzz_1e21_V_per_m2": 1.07, "asymmetry": 0.17}, "C7": {"Vzz_1e21_V_per_m2": 1.17, "asymmetry": 0.03}, "H1": {"Vzz_1e21_V_per_m2": 2.83, "asymmetry": 0.04, "isotope": "2H", "quadrupole_coupling_size_MHz": 0.196, "highest_NQR_line_MHz": 0.149}, "H2": {"Vzz_1e21_V_per_m2": 2.79, "asymmetry": 0.02, "isotope": "2H", "quadrupole_coupling_size_MHz": 0.193, "highest_NQR_line_MHz": 0.146}, "H3": {"Vzz_1e21_V_per_m2": 2.81, "asymmetry": 0.07, "isotope": "2H", "quadrupole_coupling_size_MHz": 0.194, "highest_NQR_line_MHz": 0.149}, "H4": {"Vzz_1e21_V_per_m2": 2.86, "asymmetry": 0.05, "isotope": "2H", "quadrupole_coupling_size_MHz": 0.198, "highest_NQR_line_MHz": 0.151}, "H5": {"Vzz_1e21_V_per_m2": 2.81, "asymmetry": 0.04, "isotope": "2H", "quadrupole_coupling_size_MHz": 0.194, "highest_NQR_line_MHz": 0.147}, "H6": {"Vzz_1e21_V_per_m2": 2.75, "asymmetry": 0.02, "isotope": "2H", "quadrupole_coupling_size_MHz": 0.19, "highest_NQR_line_MHz": 0.143}, "H7": {"Vzz_1e21_V_per_m2": 2.75, "asymmetry": 0.04, "isotope": "2H", "quadrupole_coupling_size_MHz": 0.19, "highest_NQR_line_MHz": 0.144}, "H8": {"Vzz_1e21_V_per_m2": 2.8, "asymmetry": 0.04, "isotope": "2H", "quadrupole_coupling_size_MHz": 0.193, "highest_NQR_line_MHz": 0.147}, "O": {"Vzz_1e21_V_per_m2": 22.5, "asymmetry": 0.78, "isotope": "17O", "quadrupole_coupling_size_MHz": 13.9, "highest_NQR_line_MHz": 3.82}, "N1": {"Vzz_1e21_V_per_m2": -9.92, "asymmetry": 0.38, "Vzz_axis": "along b", "isotope": "14N", "quadrupole_coupling_size_MHz": 4.9, "highest_NQR_line_MHz": 4.15}, "N2": {"Vzz_1e21_V_per_m2": -4.99, "asymmetry": 0.86, "Vzz_axis": "at 90° to its shortest bond (to O)", "isotope": "14N", "quadrupole_coupling_size_MHz": 2.47, "highest_NQR_line_MHz": 2.38}}}, "structure": {"cell": {"a": 10.855, "b": 10.265, "c": 10.494, "beta": 106.37}, "sites": [["C", "4e", 0, 0.1274, 0.25], ["C", "4e", 0, 0.269, 0.25], ["C", "8f", 0.0601, 0.4743, 0.358], ["C", "8f", 0.0644, 0.3394, 0.3634], ["C", "8f", 0.0683, 0.0917, 0.8009], ["C", "8f", 0.0764, 0.16, 0.9316], ["C", "8f", 0.176, 0.1397, 0.7458], ["H", "8f", 0.0077, 0.1207, 0.9796], ["H", "8f", 0.0563, 0.2632, 0.912], ["H", "8f", 0.11, 0.4709, 0.9459], ["H", "8f", 0.1185, 0.2914, 0.4532], ["H", "8f", 0.1729, 0.1485, 0.9984], ["H", "8f", 0.1654, 0.244, 0.7253], ["H", "8f", 0.1781, 0.0893, 0.655], ["H", "8f", 0.2324, 0.3773, 0.1797], ["O", "8f", 0.1924, 0.0898, 0.415], ["N", "4e", 0, 0.5427, 0.25], ["N", "8f", 0.0915, 0.0514, 0.3293]], "relaxed_in": "r²SCAN+rVV10", "starting_structure": "a measured one from the Crystallography Open Database"}, "ground_state": {"method": "r²SCAN+rVV10", "program": "dft", "energy_above_hull_meV_per_atom": 279, "magnetic_order": "ferromagnetic", "kind_of_order_is_decided_in_this_method": false}, "notes_on_the_results": {"notes": ["By Löwdin's projections, N1's p orbital along the axis of Vzz holds 1.62 electrons, and the two across it 1.14 each on average; N2's p orbital along the axis of Vzz holds 1.37 electrons, and the two across it 1.11 each on average. These counts move charge from anions to cations, so they compare only between sites with like neighbours, and to about 0.03 electron. In our tests such counts followed large changes of a gradient, but not always those of about 10%.", "Where the asymmetry is near 1, Vzz's sign and axis say little.", "The remaining notes are on the crystal's structure and ground state.", "Its volume ends 6% smaller than in the measured structure from which it began. The calculation leaves out thermal and zero-point expansion.", "The magnetic order is undecided, since the lowest states are too close to rank with confidence.", "Where a spin is spread over several atoms, as here, the gap in r²SCAN+rVV10 was typically about half of HSE06's in our tests."]}, "run_times": {"this_property": ["r²SCAN+rVV10 single point with electric field gradients (66 atoms, 75 k-points, spin-polarised): 45 s on 16 vCPUs (AMD EPYC).", "r²SCAN+rVV10 single point (66 atoms, 75 k-points, spin-polarised): 58 s on 16 vCPUs (AMD EPYC).", "Together these used 27 vCPU-minutes."]}}